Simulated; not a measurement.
{"formula": "ScRh3", "space_group": "Pm-3m", "property": "relaxed structure and ground state", "method": {"name": "optB86b-vdW", "program": "VASP 6.6.1", "in_general": "The crystal is relaxed with density functional theory in VASP, a plane-wave PAW code, using optB86b-vdW, a nonlocal van der Waals functional, with spin. DFT starts from a learned potential's guess (PET-MAD or PET-OMat) where that lies near the starting structure, and from the starting structure too where the guess goes far. A few collinear magnetic orders are tried wherever a moment survives, and the relaxation keeps the starting symmetry unless such an order lowers it. All this is at 0 K, for perfectly ordered crystals, without zero-point energy, spin–orbit coupling or a Hubbard U. VASP gives the energies, forces and stresses, and our own optimiser moves the atoms and the cell, with the stress corrected for the finite cutoff."}, "structure": {"cell": {"a": 3.896}, "sites": [["Sc", "1a", 0, 0, 0], ["Rh", "3c", 0, 0.5, 0.5]], "relaxed_in": "optB86b-vdW", "starting_structure": "a measured one from the Crystallography Open Database", "before_relaxation": {"space_group": "Pm-3m", "cell": {"a": 3.9}, "sites": [["Sc", "1a", 0, 0, 0], ["Rh", "3c", 0, 0.5, 0.5]]}}, "values": {"volume_Å3_per_atom": 14.78, "density_g_per_cm3": 9.93, "formation_energy_eV_per_atom": -0.624, "band_gap_eV": 0.0, "magnetic_order": "none"}, "measured": ["Measured at an unlisted temperature: a = 3.900 Å (Dwight et al., Acta Crystallographica 14, 75, 1961; COD 2310176). The relaxed volume is 0.3% smaller."], "notes_on_the_results": {"notes": ["Relaxed ScRh₃: space group Pm-3m, 4 atoms in the primitive cell, 14.78 Å³ per atom, 9.93 g/cm³", "Neighbours: Sc has 12 Rh at 2.75 Å [cuboctahedron]. Rh has 4 Sc at 2.75 Å and 8 Rh at 2.75 Å [cuboctahedron]. The shortest Sc–Sc distance is 3.90 Å.", "Formation energy: −0.624 eV per atom, from hcp Sc (space group P6_3/mmc) and fcc Rh (space group Fm-3m).", "Magnetism: no moments. No lower state came from starting with parallel spins.", "Band gap (optB86b-vdW): none, so it is a metal. The density of states at the Fermi level, averaged over about 0.1 eV, is 0.95 per eV per atom."]}, "run_times": {"this_calculation": ["VASP, optB86b-vdW single point, 3 runs (4 atoms, light settings): from 27 s (5×5×5 k-mesh, spin-polarised) to 44 s (500 k-points, spin-polarised) on 16 vCPUs (AMD EPYC), summing to 98 s.", "The learned potential PET-OMat, finite-difference Hessian to precondition DFT's relaxation, 2 runs (4 atoms): 17 to 20 s each on 4 vCPUs (AMD EPYC).", "VASP, optB86b-vdW relaxation, 2 runs (4 atoms, 3 steps): 68 s (500 k-points) and 2.2 min (2,048 k-points) on 16 vCPUs (AMD EPYC).", "VASP, optB86b-vdW single point with band energies (4 atoms, 686 k-points, bands at 85 k-points): 32 s on 16 vCPUs (Intel Xeon).", "Together these used 90 vCPU-minutes."]}}